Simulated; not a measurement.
{"material": "amorphous Si₀.₉La₀.₁O₁.₁₉N₀.₅₁ on 4H-SiC", "family": "amorphous insulators on GaN and silicon carbide", "design": {"channel": "4H-SiC", "host": "Si", "guest": "La", "share": 0.1, "nitrogen": 0.3}, "what": "one cell of amorphous Si₀.₉La₀.₁O₁.₁₉N₀.₅₁", "formula": "La4N22O51Si39", "method": "Quenched from the melt with the learned potential PET-MAD, which also gave the vibrations, and relaxed with its cell in r²SCAN (our DFT code). The gap with vibrations is from one snapshot, so its difference from the gap at rest is noisy. A gap is at Γ. It passes over one filled level for every 20 anions, and up to as many empty ones that are spread over fewer than ten atoms. The optical permittivity is from r²SCAN in VASP.", "check_against_measurements": {"summary": "Barriers for holes were compared with 18 photoemission values from three groups, mostly of simple oxides on GaN. A change of insulator within one group's values was 0.63 eV off, against 1.03 eV for predicting no change, but among the metal oxides alone it was hardly better than predicting no change. Barriers for electrons failed the same check (1.6 eV off, no better than no change), and oxynitrides, the interface's own dipole and the other properties are unchecked.", "properties": {"barrier for holes": {"bar": "missed, with an error in a change of 0.63 eV, where 0.5 was allowed and predicting no change gives 1.03", "least_change_taken_as_resolved": "0.65 eV"}}, "failed": {"barrier for electrons": "an error in a change of 1.63 eV, against a bar of 0.50 and 1.60 for predicting no change"}}, "known_limit": "Against 12 measured cases on GaN and SiC, ten of this method's conduction edges were within about 0.8 eV, as often high as low. MgO's was about 3 eV too low, and that of an oxide of Al and Ti 1.5 eV too high. So a change in the barrier for electrons between insulators was no better than predicting none.", "caveats": ["By our own rule, a cell is partly crystallised if its cations' strongest Bragg peak is over half a perfect crystal's. Glassy ones have 0.15 to 0.4 of it, and some lie between.", "The hybrid's gaps of these glasses can miss those of real films by about 2 eV either way. Silica's is 9.9 eV against a measured 8.9 (Afanas'ev and Stesmans, 2000), and MgO's barriers on GaN are 2.3 eV for holes and 0.1 for electrons, against a measured 1.2 and 2.8 (Supardan and colleagues, 2019)."], "quench_ps": 13.8, "partly_crystallised": false, "density_g_cm3": 2.818, "optical_permittivity_zz": 2.826, "gap_ev": {"r2scan": 4.363, "hse06": 5.221, "dielectric_dependent_pbe0": 6.89, "dielectric_dependent_pbe0_with_vibrations": 6.446}, "cations": {"La": {"anions_around": 6.5, "median_bond_angstrom": 2.633}, "Si": {"anions_around": 3.974, "median_bond_angstrom": 1.651}}, "largest_force_left_ev_angstrom": 0.04, "structure_from_learned_potential": {"lattice_angstrom": [[11.795, 0.0, 0.0], [0.0, 11.795, 0.0], [0.0, 0.0, 11.795]], "sites_fractional": [["Si", 0.5352, 0.3738, 0.9949], ["O", 0.5572, 0.3095, 0.123], ["O", 0.005, 0.5058, 0.118], ["O", 0.9468, 0.1867, 0.8028], ["N", 0.4162, 0.4451, 0.03], ["O", 0.9726, 0.0345, 0.951], ["Si", 0.7278, 0.7614, 0.5175], ["La", 0.8119, 0.1001, 0.2501], ["N", 0.3243, 0.3411, 0.5624], ["Si", 0.5128, 0.712, 0.2126], ["N", 0.7747, 0.4584, 0.3132], ["O", 0.8151, 0.43, 0.723], ["Si", 0.1647, 0.2434, 0.0198], ["Si", 0.4433, 0.0458, 0.7289], ["O", 0.1606, 0.9288, 0.949], ["O", 0.6254, 0.1011, 0.1096], ["O", 0.0203, 0.4633, 0.8049], ["Si", 0.2713, 0.9255, 0.8654], ["O", 0.7691, 0.9892, 0.6711], ["O", 0.1229, 0.6616, 0.7996], ["Si", 0.3466, 0.806, 0.0573], ["Si", 0.1422, 0.526, 0.7991], ["N", 0.7274, 0.6805, 0.3919], ["O", 0.1784, 0.1169, 0.0759], ["Si", 0.7312, 0.0798, 0.0161], ["Si", 0.8157, 0.8277, 0.0369], ["O", 0.0949, 0.1929, 0.4187], ["N", 0.9217, 0.0398, 0.4103], ["O", 0.7898, 0.8969, 0.3154], ["N", 0.6916, 0.2346, 0.3315], ["O", 0.4103, 0.9137, 0.4125], ["N", 0.8255, 0.1871, 0.0309], ["O", 0.0325, 0.2537, 0.9893], ["O", 0.1236, 0.4031, 0.49], ["Si", 0.332, 0.9808, 0.5024], ["Si", 0.2904, 0.4049, 0.9808], ["O", 0.2004, 0.7096, 0.3526], ["N", 0.1987, 0.3646, 0.0904], ["O", 0.5269, 0.235, 0.4932], ["Si", 0.1371, 0.3182, 0.3827], ["Si", 0.1353, 0.9204, 0.64], ["O", 0.7742, 0.7532, 0.1507], ["Si", 0.2924, 0.06, 0.1277], ["N", 0.5755, 0.9919, 0.7292], ["N", 0.7063, 0.7632, 0.6705], ["N", 0.7652, 0.7889, 0.9114], ["Si", 0.3829, 0.1761, 0.9252], ["La", 0.4276, 0.434, 0.2505], ["O", 0.1272, 0.2671, 0.677], ["O", 0.6525, 0.4317, 0.9716], ["La", 0.8172, 0.4342, 0.0827], ["Si", 0.0239, 0.9095, 0.9442], ["Si", 0.1964, 0.3689, 0.6084], ["Si", 0.7879, 0.7365, 0.7877], ["O", 0.9567, 0.8373, 0.0409], ["Si", 0.7226, 0.781, 0.2764], ["N", 0.5791, 0.8213, 0.2824], ["O", 0.3988, 0.6506, 0.2667], ["Si", 0.0273, 0.1719, 0.6913], ["Si", 0.7724, 0.3382, 0.3915], ["Si", 0.6563, 0.9029, 0.6494], ["O", 0.3431, 0.8206, 0.9212], ["Si", 0.7211, 0.3492, 0.6638], ["O", 0.0726, 0.3743, 0.2784], ["O", 0.229, 0.4972, 0.8994], ["O", 0.1935, 0.4882, 0.6777], ["O", 0.2525, 0.7264, 0.1193], ["N", 0.506, 0.2588, 0.8987], ["O", 0.3244, 0.9298, 0.1128], ["N", 0.6222, 0.8642, 0.512], ["N", 0.4517, 0.1864, 0.6947], ["O", 0.7464, 0.3521, 0.5288], ["N", 0.3998, 0.1392, 0.069], ["N", 0.6903, 0.2159, 0.7264], ["O", 0.8469, 0.5291, 0.9269], ["O", 0.5884, 0.3892, 0.7], ["Si", 0.9626, 0.1656, 0.455], ["N", 0.2701, 0.2665, 0.9199], ["Si", 0.5155, 0.1798, 0.1427], ["Si", 0.5549, 0.2682, 0.7616], ["Si", 0.0231, 0.7392, 0.744], ["O", 0.3894, 0.9777, 0.6239], ["O", 0.8525, 0.8233, 0.5106], ["O", 0.9405, 0.1923, 0.5868], ["Si", 0.3339, 0.1705, 0.3352], ["O", 0.8951, 0.2642, 0.3813], ["O", 0.2031, 0.9441, 0.518], ["O", 0.6092, 0.6102, 0.2127], ["O", 0.2696, 0.2927, 0.3358], ["O", 0.2727, 0.0739, 0.2642], ["O", 0.4712, 0.7577, 0.0904], ["N", 0.9005, 0.6538, 0.7431], ["O", 0.9989, 0.8237, 0.3519], ["O", 0.7097, 0.0539, 0.8867], ["Si", 0.9021, 0.9011, 0.4045], ["Si", 0.1141, 0.4509, 0.1696], ["O", 0.7749, 0.9598, 0.0742], ["N", 0.4663, 0.1928, 0.2819], ["Si", 0.2592, 0.664, 0.2422], ["N", 0.3611, 0.0454, 0.8518], ["Si", 0.938, 0.1661, 0.941], ["O", 0.5539, 0.4927, 0.3823], ["Si", 0.5491, 0.9086, 0.3959], ["Si", 0.5756, 0.1774, 0.3793], ["Si", 0.4119, 0.2396, 0.5682], ["La", 0.0474, 0.6812, 0.4563], ["N", 0.0637, 0.7979, 0.6192], ["O", 0.5932, 0.0391, 0.379], ["O", 0.9971, 0.8479, 0.8252], ["O", 0.3427, 0.1215, 0.4687], ["Si", 0.8922, 0.515, 0.8023], ["O", 0.2275, 0.8948, 0.7408], ["O", 0.2195, 0.5319, 0.2241], ["Si", 0.669, 0.5508, 0.3363], ["Si", 0.6973, 0.0758, 0.7527], ["O", 0.0777, 0.0427, 0.677]]}, "structure_after_r2scan": {"lattice_angstrom": [[12.061, -0.147, 0.27], [-0.147, 11.534, -0.165], [0.27, -0.165, 11.764]], "sites_fractional": [["Si", 0.5313, 0.3833, 0.995], ["O", 0.547, 0.3186, 0.1232], ["O", 0.0, 0.5001, 0.1355], ["O", 0.9569, 0.1908, 0.8109], ["N", 0.413, 0.455, 0.0287], ["O", 0.9807, 0.0368, 0.9598], ["Si", 0.7246, 0.7565, 0.5105], ["La", 0.8115, 0.0941, 0.251], ["N", 0.3338, 0.3417, 0.5633], ["Si", 0.5139, 0.7091, 0.2015], ["N", 0.7662, 0.4562, 0.3068], ["O", 0.8153, 0.429, 0.7249], ["Si", 0.1687, 0.2451, 0.0317], ["Si", 0.4433, 0.0435, 0.7309], ["O", 0.1579, 0.9188, 0.9532], ["O", 0.6234, 0.1079, 0.1045], ["O", 0.02, 0.4621, 0.7958], ["Si", 0.2682, 0.9209, 0.8662], ["O", 0.7641, 0.9882, 0.6674], ["O", 0.1149, 0.6649, 0.8041], ["Si", 0.3534, 0.8003, 0.0457], ["Si", 0.1407, 0.5277, 0.8042], ["N", 0.715, 0.6763, 0.3838], ["O", 0.1824, 0.1176, 0.0883], ["Si", 0.7322, 0.084, 0.015], ["Si", 0.8092, 0.8253, 0.0289], ["O", 0.087, 0.1893, 0.4214], ["N", 0.9083, 0.0411, 0.4131], ["O", 0.7937, 0.8881, 0.3093], ["N", 0.6946, 0.2323, 0.328], ["O", 0.4164, 0.9056, 0.4138], ["N", 0.8286, 0.1916, 0.0326], ["O", 0.0404, 0.2535, 0.0028], ["O", 0.1385, 0.4032, 0.4965], ["Si", 0.338, 0.9741, 0.5056], ["Si", 0.2881, 0.4138, 0.9842], ["O", 0.2182, 0.7517, 0.341], ["N", 0.201, 0.3735, 0.1013], ["O", 0.5323, 0.2327, 0.4947], ["Si", 0.1401, 0.3137, 0.3883], ["Si", 0.1366, 0.9194, 0.6419], ["O", 0.7661, 0.7465, 0.1399], ["Si", 0.2933, 0.0575, 0.131], ["N", 0.5729, 0.9907, 0.7326], ["N", 0.7045, 0.7583, 0.6643], ["N", 0.7589, 0.7883, 0.9036], ["Si", 0.3815, 0.1788, 0.9293], ["La", 0.4166, 0.4342, 0.2499], ["O", 0.1346, 0.2666, 0.677], ["O", 0.6503, 0.4379, 0.9723], ["La", 0.8127, 0.4337, 0.083], ["Si", 0.0233, 0.9073, 0.9452], ["Si", 0.2078, 0.3705, 0.6117], ["Si", 0.7848, 0.7349, 0.7781], ["O", 0.9467, 0.8329, 0.0357], ["Si", 0.7193, 0.7745, 0.2697], ["N", 0.5811, 0.818, 0.2759], ["O", 0.3974, 0.6507, 0.2578], ["Si", 0.031, 0.1746, 0.6924], ["Si", 0.7705, 0.3401, 0.3903], ["Si", 0.6526, 0.8995, 0.6482], ["O", 0.3423, 0.8143, 0.9106], ["Si", 0.7198, 0.3525, 0.6643], ["O", 0.0761, 0.3707, 0.2901], ["O", 0.2176, 0.5008, 0.9086], ["O", 0.2064, 0.4902, 0.687], ["O", 0.2614, 0.7142, 0.1065], ["N", 0.5031, 0.2629, 0.9005], ["O", 0.325, 0.9261, 0.1035], ["N", 0.6219, 0.8608, 0.51], ["N", 0.453, 0.1869, 0.6966], ["O", 0.7427, 0.3616, 0.5282], ["N", 0.3987, 0.142, 0.0722], ["N", 0.6862, 0.2179, 0.7243], ["O", 0.8564, 0.5297, 0.9302], ["O", 0.5906, 0.3946, 0.7041], ["Si", 0.9549, 0.1687, 0.4597], ["N", 0.2715, 0.2686, 0.9274], ["Si", 0.5138, 0.1826, 0.1411], ["Si", 0.5538, 0.271, 0.7631], ["Si", 0.021, 0.7379, 0.7426], ["O", 0.3938, 0.9714, 0.6248], ["O", 0.8508, 0.8134, 0.5011], ["O", 0.9426, 0.1967, 0.595], ["Si", 0.3382, 0.1645, 0.3405], ["O", 0.891, 0.2676, 0.3885], ["O", 0.2102, 0.9399, 0.5209], ["O", 0.602, 0.6012, 0.2053], ["O", 0.2695, 0.2846, 0.3386], ["O", 0.2787, 0.0634, 0.2696], ["O", 0.4754, 0.7581, 0.0811], ["N", 0.8989, 0.6529, 0.7397], ["O", 0.002, 0.8306, 0.3431], ["O", 0.7118, 0.0586, 0.8852], ["Si", 0.8995, 0.8982, 0.3993], ["Si", 0.1093, 0.4541, 0.183], ["O", 0.7706, 0.961, 0.0705], ["N", 0.4691, 0.1899, 0.2844], ["Si", 0.2632, 0.6753, 0.2375], ["N", 0.3583, 0.0443, 0.8544], ["Si", 0.9459, 0.1693, 0.9482], ["O", 0.544, 0.4846, 0.3769], ["Si", 0.552, 0.9032, 0.3952], ["Si", 0.5771, 0.1762, 0.3757], ["Si", 0.4184, 0.24, 0.5716], ["La", 0.0673, 0.6928, 0.4405], ["N", 0.066, 0.7938, 0.6173], ["O", 0.5969, 0.0358, 0.3741], ["O", 0.9963, 0.8537, 0.8215], ["O", 0.3478, 0.1175, 0.4731], ["Si", 0.8951, 0.5143, 0.8012], ["O", 0.2234, 0.8965, 0.7415], ["O", 0.1998, 0.5484, 0.246], ["Si", 0.6584, 0.5442, 0.3291], ["Si", 0.6942, 0.0767, 0.7528], ["O", 0.0771, 0.0428, 0.6749]]}, "run_times": ["r²SCAN and HSE06 on the channel's crystal in our DFT code (8 atoms): 8 s on 16 vCPUs (Intel Xeon).", "melt, quench and vibrations of the glass with PET-MAD, 6 runs (116 atoms): 2,713 to 3,152 s each on 4 vCPUs (AMD EPYC).", "r²SCAN relaxation of the glass in our DFT code, 6 runs (116 atoms): 167 to 418 s each on 16 vCPUs (AMD EPYC, Intel Xeon).", "levels of the glass in our DFT code, once with HSE06 and twice with dielectric-dependent PBE0, 6 runs (116 atoms): 195 to 285 s each on 16 vCPUs (AMD EPYC).", "melt and quench of the insulator on the channel with PET-MAD, 10 runs (289 atoms): 888 to 1,805 s each on 16 vCPUs (AMD EPYC, Intel Xeon).", "r²SCAN relaxation of the stack in our DFT code, 10 runs (385 atoms): 167 to 795 s each on 16 vCPUs (AMD EPYC, Intel Xeon)."]}